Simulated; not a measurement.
{"formula": "BaV2O2F8", "space_group": "P-1", "property": "quasiparticle band gap", "method": {"name": "G₀W₀ from r²SCAN with the DFT code's correction for the incomplete basis, without phonons or spin–orbit coupling, but for the values that name the coupling", "program": "The DFT code, with the basis correction from", "known_error": "In our tests on 28 compounds of Ti, V or Cr, G₀W₀ from r²SCAN with the basis correction and the self-energy's diagonal alone missed 9 measured band gaps by 0.3 eV on average (by 6% in the median) and by 0.9 at worst, and was too wide in 7 and too narrow in 2. It lay from 0.27 eV below to 2.61 eV above the 19 measured optical gaps, which excitons can lower, and differed from them by 32% in the median. Spin–orbit coupling was included in 24 of those tests."}, "notes": ["For the gap with spin–orbit coupling, each band edge is moved as the coupling moves it in r²SCAN.", "Excitons absorb light below this gap: by some tens of meV in a covalent semiconductor, by up to several tenths of an eV in an oxide, and by 1 to 4 eV where molecular ions or separate groups, such as NO₂⁻ or VO₄³⁻, hold them.", "Coordinates of k are in the reciprocal axes of the conventional cell."], "caution": "Some of these results are doubtful; see the notes after them.", "values": {"band_gap_eV": 6.46, "gap_type": "direct, or nearly so", "valence_top_at": "zone-boundary point k = (0.5, 0, −0.5)", "conduction_bottom_at": "zone-boundary point k = (0.5, 0, −0.5)", "least_direct_gap_eV": 6.46, "numerical_error_eV": 0.25, "quasiparticle_weight_at_valence_top": 0.76, "quasiparticle_weight_at_conduction_bottom": 0.76, "gap_between_the_same_states_in_r²SCAN_eV": 3.66, "gap_between_the_same_states_with_bare_exchange_eV": null, "band_gap_with_spin_orbit_eV": 6.45, "least_direct_gap_with_spin_orbit_eV": 6.45}, "structure": {"cell": {"a": 4.838, "b": 5.926, "c": 6.603, "alpha": 107.63, "beta": 107.34, "gamma": 93.85}, "sites": [["Ba", "1a", 0, 0, 0], ["V", "2i", 0.3256, 0.3494, 0.7151], ["O", "2i", 0.3539, 0.2678, 0.4745], ["F", "2i", -0.0325, 0.2023, 0.6722], ["F", "2i", 0.1896, 0.626, 0.7365], ["F", "2i", 0.3119, 0.4667, 0.0977], ["F", "2i", 0.5414, 0.8891, 0.1761]], "relaxed_in": "r²SCAN+rVV10", "starting_structure": "a guess, made by putting other elements into another crystal's structure, and relaxing or resizing it with learned potentials"}, "ground_state": {"method": "r²SCAN+rVV10", "program": "dft", "energy_above_hull_meV_per_atom": 0, "band_gap_eV": 3.62, "magnetic_order": "none"}, "notes_on_the_results": {"notes": ["G₀W₀ starts from r²SCAN without rVV10, whose gap on this structure is 3.63 eV.", "Other k-points, in another valley or along a flat band, lie so near an edge in energy that whether the gap is direct is too close to tell. Taken at face value, the valence band is about as high at the zone-boundary point k = (0, 0.5, −0.5) as at the zone-boundary point k = (0.5, 0, −0.5), and the conduction band is 0.02 eV higher at a point near k = (0.5, 0.12, −0.33) than at the zone-boundary point k = (0.5, 0, −0.5).", "In r²SCAN+rVV10 the valence-band top is at a point near k = (0.23, 0.37, −0.47), where G₀W₀'s band is too near its own top to tell which is higher.", "On 36 k-points, with the screening and the empty bands cut off at 100 eV, G₀W₀'s gap is an unconverged 6.78 eV between the final edge states. Extrapolating the mesh, from 16 and 36 points, changes that by 0.00 eV. The DFT code's own correction for the incomplete basis, taken from two further runs on that finer mesh, one without it and one with it and with the program's own choice of bands and screening cutoff, changes it by −0.32 eV. An edge lies between the mesh's points, where the correction is interpolated. The numerical error is about ±0.25 eV, mostly from the basis. The basis's share of that error isn't measured for this crystal, but is taken as 40% of the correction, and at least 0.25 eV.", "An edge lies at a k-point that only the coarser mesh has, so the gap with bare exchange isn't given.", "The compact d levels of V converge very slowly with the basis in GW, so where they form a band edge, the gap rests on the DFT code's correction for that basis, and may be off by a few tenths of an eV. Its accuracy isn't established for V, where the error may be larger.", "Spin–orbit coupling changes r²SCAN's gap by under 0.02 eV.", "As is usual, this G₀W₀ takes only the self-energy's diagonal, and linearises the quasiparticle equation. The weights Z are from the runs without the basis correction.", "The DFT code gives the quasiparticle levels and their correction for the basis, and our own scripts extrapolate them in k-points and interpolate them onto a denser mesh of k-points.", "The remaining notes are on the crystal's structure and ground state.", "The crystal's strongest bonds, judged by their lengths, formed layers before its relaxation, and now form a three-dimensional network."]}, "run_times": {"this_property": ["G₀W₀@r²SCAN quasiparticle energies with their ground state (13 atoms, 16 k-points, 437 bands, 100 eV screening cutoff): 62 s on 4 vCPUs (Intel Xeon).", "G₀W₀@r²SCAN quasiparticle energies with their ground state (13 atoms, 36 k-points, 437 bands, 100 eV screening cutoff): 18 s on 16 vCPUs (AMD EPYC).", "r²SCAN+rVV10 single point with band energies, 2 runs (13 atoms, 48 k-points): 8 s (bands at 2 k-points) and 13 s (bands at 21 k-points) on 4 vCPUs (AMD EPYC).", "G₀W₀@r²SCAN quasiparticle energies without the basis correction, with their ground state (13 atoms, 36 k-points, 437 bands, 100 eV screening cutoff): 2.7 min on 4 vCPUs (Intel Xeon).", "G₀W₀@r²SCAN quasiparticle energies with the basis correction, with their ground state (13 atoms, 36 k-points, 301 bands, 100 eV screening cutoff): 3.1 min on 4 vCPUs (Intel Xeon).", "r²SCAN single point (13 atoms, 48 k-points): 10 s on 4 vCPUs (AMD EPYC).", "r²SCAN single point (13 atoms, 270 k-points): 11 s on 16 vCPUs (AMD EPYC).", "r²SCAN single point with band energies (13 atoms, 48 k-points, bands at 204 k-points): 11 s on 16 vCPUs (AMD EPYC).", "r²SCAN single point with band energies, 2 runs (13 atoms, 48 k-points): 21 s (bands at 15 k-points) and 25 s (bands at 38 k-points) on 4 vCPUs (Intel Xeon).", "r²SCAN+SOC single point with band energies (13 atoms, 48 k-points, with a search for the band edges over many further k-points): 10 s on 16 vCPUs (AMD EPYC).", "r²SCAN single point with band energies (13 atoms, 48 k-points, bands at 2 k-points): 9 s on 4 vCPUs (Intel Xeon).", "Together these used 46 vCPU-minutes."]}}